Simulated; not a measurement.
{"formula": "MgTiIr2", "space_group": "P4/mmm", "property": "Bader charges", "method": {"name": "r²SCAN, with Bader's analysis of the density", "program": "our DFT code", "known_error": "In our tests on over 100 crystals, our DFT code's and VASP's mean charges of an element differed by 0.01 e in the median, and by about 0.3 e at most, in perchlorates, where our DFT code's match a calculation with all the electrons."}, "notes": ["A Bader charge is not an oxidation state: in a salt it's usually smaller, and in an alloy it also counts how the atoms share the space.", "Our own script averages the atoms' charges, and gives any maximum of the density on a bond between two like atoms of a non-metal or metalloid to those atoms.", "Electrons between the atoms, as in an electride, count as an atom's unless the density has a maximum there.", "The values leave out spin–orbit coupling."], "structure": {"cell": {"a": 3.097, "c": 6.159}, "sites": [["Mg", "1a", 0, 0, 0], ["Ti", "1b", 0, 0, 0.5], ["Ir", "2h", 0.5, 0.5, 0.262]], "relaxed_in": "r²SCAN", "starting_structure": "a calculated one from the Open Quantum Materials Database"}, "values": {"mean_charges_e": {"Mg": 1.62, "Ti": 1.63, "Ir": -1.62}, "mean_basin_volumes_Å3": {"Mg": 4.9, "Ti": 8.4, "Ir": 22.9}}, "ground_state": {"method": "r²SCAN", "program": "our DFT code", "energy_above_hull_meV_per_atom": 11, "magnetic_order": "none"}, "notes_on_the_results": {"notes": ["The remaining notes are on the crystal's structure and ground state.", "The crystal lies 11 meV per atom above another structure of this formula, one from the Materials Project in space group Fm-3m."]}, "run_times": {"this_property": ["Our DFT code, r²SCAN single point with Bader charges (4 atoms, 3,584 k-points): 16 s on 4 vCPUs (AMD EPYC)."]}}